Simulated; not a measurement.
{"formula": "SnGe2Se2S", "space_group": "Cmc2_1", "property": "refractive index and optical absorption", "method": {"name": "r²SCAN+rVV10 by independent particles, moved to HSE06's gap, without excitons, local fields, phonons or spin–orbit coupling", "program": "dft", "known_error": "In our tests on 54 crystals with direct gaps over 1.2 eV, it missed the refractive index measured below the gap by 3% on average, while Abbe numbers were about a quarter too high, and absorption near the edge was often only half the measured."}, "notes": ["Local fields would lower the index and the absorption most for light polarised perpendicular to its chains.", "The onsets share the error of HSE06's gap. In our tests on 150 semiconductors to which it gave 1 to 4 eV, HSE06 missed the measured gap by 0.3 eV on average, and was up to about 1 eV too narrow in ionic ones.", "Coordinates of k are in the reciprocal axes of the conventional cell.", "The remaining notes are on the crystal's structure and ground state.", "The gap in r²SCAN+rVV10 is typically 20 to 30% too narrow, by our tests."], "caution": "Some of these results are doubtful; see the notes after them.", "values": {"refractive_index_at_long_wavelengths": 2.81, "electronic_permittivity": 7.91, "refractive_index_at_589_nm": 3.39, "refractive_index_at_589_nm_by_polarisation": {"along a": 3.13, "along b": 3.16, "along c": 3.84}, "birefringence_at_long_wavelengths": 0.388, "birefringence_at_589_nm": 0.712, "abbe_number": null, "onset_of_direct_absorption_at_1_per_μm_eV": 2.04, "onset_above_band_gap_eV": 0.38, "onset_of_direct_absorption_at_10_per_μm_eV": 2.42, "direct_absorption_at_589_nm_per_μm": 1.9, "efficiency_of_an_ideal_solar_cell_0.5_μm_thick_by_direct_absorption_percent": 16.5}, "structure": {"cell": {"a": 15.161, "b": 8.635, "c": 5.853}, "sites": [["Sn", "4a", 0, 0.183, 0], ["Ge", "8b", 0.1485, 0.3527, 0.4822], ["Se", "8b", 0.1471, 0.3581, 0.9208], ["S", "4a", 0, 0.2635, 0.4327]], "relaxed_in": "r²SCAN+rVV10", "starting_structure": "a calculated one from the Alexandria database"}, "ground_state": {"method": "r²SCAN+rVV10", "program": "dft", "energy_above_hull_meV_per_atom": 173, "magnetic_order": "none"}, "notes_on_the_results": {"notes": ["Every transition is moved up by 0.45 eV, which makes the least direct gap 2.01 eV, as in HSE06. The band gap in HSE06 is 1.65 eV, and without phonons nothing is absorbed between the two.", "The transition across r²SCAN+rVV10's least direct gap, at a point near k = (0.17, 0.36, 0), is weak: its Kane energy 2|p|²/m is 0.15 eV, as a mean over polarisations (0.01 along a, 0.24 along b and 0.20 along c). The first transition at that point whose mean Kane energy is 1 eV or more lies 2.04 eV higher.", "Some polarisation reaches 1 per μm at 2.02 eV, and at 2.21 eV all of them do, a spread of 0.20 eV. By axis, it is first reached at 2.21 eV along a, 2.02 eV along b and 2.03 eV along c.", "Up to 9 eV, the mean ε₂, smoothed by 0.1 eV, has peaks of 12 at 3.9 eV and 11 at 4.9 eV.", "Light of 589 nm lies above the direct gap, so the index there is the real part of a complex one, which we haven't tested and which can change fast with the wavelength. The mean index rises by 0.4904 from 656 to 486 nm, for an Abbe number of 4.9, which doesn't count, since the crystal absorbs at or near those wavelengths.", "Sunlight (AM1.5G) offers 23.9 mA/cm² above the band gap of 1.65 eV, of which a film 500 nm thick on a mirror, with no reflection at its front, absorbs 13.4 by direct transitions. With only the radiative loss of a perfect absorber with that gap, a film's efficiency would be 16.5%. With so indirect a gap a real film also absorbs with a phonon's help, as silicon does, and could be far more efficient."]}, "run_times": {"this_property": ["HSE06 single point with band energies (12 atoms, 48 k-points, bands at 7 k-points): 36 s on 16 vCPUs (AMD EPYC).", "r²SCAN+rVV10 single point with independent-particle optics (12 atoms, 48 k-points, 24-point k-mesh for the optics, 147 bands, k·p interpolation between the k-points): 92 s on 4 vCPUs (Intel Xeon).", "r²SCAN+rVV10 single point with independent-particle optics (12 atoms, 48 k-points, 1 k-point for the optics, 24 empty bands): 53 s on 4 vCPUs (Intel Xeon).", "Together these used 19 vCPU-minutes."]}}